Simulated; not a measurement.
{"property": "capture of carriers at a defect's level", "host": "β-Si₃N₄", "formula": "Si3N4", "space_group": "P6_3/m", "defect": "C on a site of Si next to Mg on a site of Si", "symbol": "C_Si–Mg_Si", "level": "(-2/-3)", "method": "Every value is calculated by DFT, and not measured, in our plane-wave PAW DFT code. Each is under its method's name: the screened hybrid HSE06; DD-r²SCAN, which is r²SCAN with a share of 1/ε∞ = 0.248 of unscreened exact exchange; the middle-range hybrid HISS; or plain r²SCAN, whose gap is too narrow. The cell has 168 sites, on r²SCAN's lattice, with one mean-value k-point and smooth cutoffs centred on 480 eV (HSE06 and HISS) and 510 eV (DD-r²SCAN and r²SCAN). Each charge's start came from a search of many sites, shapes and spins in r²SCAN and HSE06, on an earlier build. HSE06 relaxed those starts. To find two states that a downhill path joins, one charge's structure is then given the other charge and relaxed. Each method relaxed both states at those spins, and followed each along the line through the minima, with closed shells kept unpolarised. Lower electronic states were searched for at both minima's structures, and not at the other points. The points take a looser SCF tolerance than the default, which moved a test's energy by under 0.2 meV. Where the carrier leaves its orbital on the defect, the difference of the two curves is extended as a straight line. Levels have Kumagai and Oba's correction (Phys. Rev. B 89, 195205), and count from that method's own band edges. The ions beyond the cell are added, as a second vibration that a point charge displaces, to the relaxation energies, Huang–Rhys factors, light, barriers and cross-sections. Cross-sections follow Alkauskas, Yan and Van de Walle (Phys. Rev. B 90, 075202), on each method's anharmonic curves. All take HSE06's electron–phonon coupling with the bands within 26 meV of the edge, uncorrected for the cell's charge, and a point charge's Sommerfeld factor at HSE06's harmonic mean mass. That analysis is by our own code. There is no spin–orbit coupling, dispersion term, vibrational entropy or narrowing of the gap by vibrations.", "lab_check": {"result": "This kind missed most of the marks that were set before it was compared with measurements. Only its levels passed. The figures are HSE06's, mostly for Si, Ge and GaN, and no gate oxide or silicon nitride was checked.", "levels": "Passed in HSE06 and DD-r²SCAN, and missed in the other two. 55 of 57 were found, and missed by 0.13 eV on average (10% of the gap), and by up to 0.67. DD-r²SCAN's missed by 0.13, HISS's by 0.18 and r²SCAN's by 0.28. Differences within a host missed by 0.14 eV, which is 90% of their mean size, though those over 0.2 eV had the right sign in 93% of pairs. The only three in oxides (Ga₂O₃ and ZnO) were all about 0.4 eV too shallow (34 to 71% of their depth). HSE06's gaps of GaN and AlN are 8% too narrow, and the other hybrids' 5 to 16% too wide. Oxides' gaps may be further off.", "relaxation_energies": "Missed. 20 were too large by 0.17 eV on average (53% of the measured mean), as an offset and not a factor, and the other hybrids' were larger still. In GaN about 0.07 eV of that comes from how the measured ones are defined. Changes within a host were good to 28%, and those over 0.1 eV had the right sign in 96% of pairs. Ten phonon energies were 37% too low, largely as they leave out the ions beyond the cell.", "light": "Missed. All 16 energies were too low, by 0.45 eV on average (17%; DD-r²SCAN's missed by 12% and HISS's by 11%) and by up to 1.3 in ZnO, though changes over 0.2 eV within a host all had the right sign. Ten widths in GaN were within 11% on average, but their order was unreliable.", "cross_sections": "Missed badly. 30 of 44 got a value. The 16 that release under three times their relaxation energy were off by a median factor of 10, and by up to 10⁵. The other 14 were off by a median factor of about 6,000, and by up to 10¹⁰ or more, nearly all too low, as were all 7 at attractive centres.", "barriers": "Missed. The cross-sections' own had a value for only 11, which missed by 0.02 eV on average, or as much as their size. Of the 16 classical barriers on the curves, 8 were under 0.1 eV, and the rest were 0.12 to 2.3 eV. So a high barrier or a small cross-section here doesn't show that the real capture is slow."}, "known_error": "A random sample, of 69 levels of 25 defects, was repeated in HSE06 in a cell about twice as large, at one k-point. In gaps over 2 eV the levels moved by 0.3% of the gap on average, the relaxation energies by 1.5% of their mean and the barriers by 5% of theirs. In narrower gaps those were 1.3%, 7% and 27%, the last mostly in a few cases. Cross-sections typically moved under twofold, but at worst by over 10⁵ (in Ge). By the later, fuller set of those repeats, about one in nine distances between the minima, and one in seven Huang–Rhys factors, moved by 10% or more. Searching 26 crossings in all coordinates changed their barriers by about 20% of their mean, and lowered 5 by over 0.1 eV. In a small cell, VASP's HSE06 repeated 172 sums of the two relaxation energies to 0.3% of their mean in the wider gaps, and to 0.5% in the narrower. In one more it ended in another electronic state, and was 55% higher. A barrier that rests on an extended curve is rough. Searching 61 defects again, with three times the random moves, found a lower state at 7 of their 183 stable charges (4%).", "definitions": "Q is the mass-weighted distance along the straight line from the higher charge's minimum (x = 0) to the lower's (x = 1). A charge's relaxation energy is its energy at the other's structure above its own minimum. Its phonon energy is from the cell's curvature along Q about that minimum, and its Huang–Rhys factor counts the phonons in its relaxation. A barrier on the curves is the least classical energy at which the two states meet, with the carrier at its band's edge. Tunnelling or a crossing off the line can make a real activation energy far lower, and a repulsive centre's field adds to it. Marcus's is (released − λ)²/4λ, for the mean relaxation energy λ, where the two are within twofold. A capture is inverted if it releases more than the final charge's relaxation energy. Light's energies are vertical ones, between the level and that band's edge. They're given where they lie in the gap and both charges keep the carrier on the defect, and don't show that it glows. A width is at half height, for a Gaussian. It takes one vibration along the line for all those in the cell, and so is narrower than they would give wherever soft and stiff ones both take part. A cross-section is for direct capture by many phonons alone, into one final structure, and is the coefficient over √(3kT/m), with the density-of-states mass. It leaves out capture through excited or hydrogen-like states, other vibrations, Auger capture and light, so a real one can be far larger. The carrier is taken to be in its band, though many oxides trap holes by themselves. A host's atom between the sites, with an empty site beside it, has sometimes just swung aside by about 1 Å, with its bonds whole. A small v is a vacancy.", "notes_with_values_in_HSE06_unless_they_name_another_method": ["Some of these results are doubtful; see the notes after them."], "band_gap_eV": {"HSE06": 5.77, "DD-r²SCAN": 6.95, "HISS": 6.62, "r²SCAN": 4.99}, "level_above_valence_band_eV": {"HSE06": 5.36, "DD-r²SCAN": 5.83, "HISS": 5.86, "r²SCAN": 4.66}, "distance_between_the_minima_u½Å": {"HSE06": 1.05, "DD-r²SCAN": 1.07, "HISS": 1.02, "r²SCAN": 1.11}, "longest_move_of_an_atom_Å": {"HSE06": 0.22, "DD-r²SCAN": 0.23, "HISS": 0.21, "r²SCAN": 0.25}, "part_of_each_relaxation_energy_from_ions_beyond_the_cell_eV": 0.21, "states": [{"charge": -2, "net_spin_μB": 0, "structure_in_HSE06": "One C lies 0.75 Å from a 4-fold site of Si, with 3 N at 1.31 to 1.42 Å. One Mg lies on a 4-fold site of Si, with 4 N at 1.94 to 2.03 Å. Those two atoms are 2.95 Å apart.", "relaxation_energy_eV": {"HSE06": 1.21, "DD-r²SCAN": 1.36, "HISS": 1.33, "r²SCAN": 1.22}, "phonon_energy_meV": {"HSE06": 85, "DD-r²SCAN": 90, "HISS": 93, "r²SCAN": 81}, "Huang_Rhys_factor": {"HSE06": 13.0, "DD-r²SCAN": 14.0, "HISS": 14.0, "r²SCAN": 14.0}}, {"charge": -3, "net_spin_μB": 1, "structure_in_HSE06": "One C lies 0.97 Å from a 4-fold site of Si, with 3 N at 1.38 to 1.48 Å. One Mg lies on a 4-fold site of Si, with 4 N at 1.95 to 2.02 Å. Those two atoms are 2.99 Å apart.", "relaxation_energy_eV": {"HSE06": 0.72, "DD-r²SCAN": 0.82, "HISS": 0.83, "r²SCAN": 0.71}, "phonon_energy_meV": {"HSE06": 72, "DD-r²SCAN": 78, "HISS": 81, "r²SCAN": 69}, "Huang_Rhys_factor": {"HSE06": 8.7, "DD-r²SCAN": 9.5, "HISS": 9.3, "r²SCAN": 8.8}}], "electron_capture": {"reaction": "C_Si–Mg_Si(-2) + e⁻ → C_Si–Mg_Si(-3)", "centre": "repulsive", "energy_released_eV": {"HSE06": 0.4, "DD-r²SCAN": 1.12, "HISS": 0.76, "r²SCAN": 0.33}, "barrier_on_the_curves_eV": {"HSE06": 0.05, "DD-r²SCAN": 0.05, "HISS": 0.0, "r²SCAN": 0.08}, "Marcus's_barrier_eV": {"HSE06": 0.08, "DD-r²SCAN": 0.0, "HISS": 0.02, "r²SCAN": 0.11}, "emitted_light_eV": {"DD-r²SCAN": 0.29}, "absorbed_light_that_frees_the_carrier_eV": {"HSE06": 1.61, "DD-r²SCAN": 2.47, "HISS": 2.09, "r²SCAN": 1.55}, "doubts_on_the_cross_section": "With the coupling at C_Si–Mg_Si(-2) instead, HSE06 gives 2.1e-22 cm². A point charge overstates the repulsion of so heavy or weakly screened a carrier.", "direct_multiphonon_cross_section_at_300_K_cm²": {"HSE06": 5.5e-21, "DD-r²SCAN": 9.6e-21, "HISS": 1.6e-20, "r²SCAN": 3e-21}, "its_range_among_the_hybrids_in_decades": 0.5, "in_HSE06": {"coupling_eV_per_u½Å": 0.027, "coupling_taken_at": "C_Si–Mg_Si(-3)", "Sommerfeld_factor_at_300_K": 1.1e-05, "coefficient_at_300_K_cm³_per_s": 7.6e-14, "cross_section_cm²": {"150 K": 1.7e-22, "450 K": 2.8e-20}, "its_activation_energy_near_300_K_eV": 0.11}}, "hole_capture": {"reaction": "C_Si–Mg_Si(-3) + h⁺ → C_Si–Mg_Si(-2)", "centre": "attractive", "energy_released_eV": {"HSE06": 5.36, "DD-r²SCAN": 5.83, "HISS": 5.86, "r²SCAN": 4.66}, "barrier_rests_on_an_extended_curve_in": "HSE06, DD-r²SCAN and r²SCAN", "barrier_on_the_curves_eV": {"HSE06": "over 2.5", "DD-r²SCAN": "over 2.5", "HISS": "over 2.5", "r²SCAN": "over 2.5"}, "Marcus's_barrier_eV": {"HSE06": "over 2.5", "DD-r²SCAN": "over 2.5", "HISS": "over 2.5", "r²SCAN": "over 2.5"}, "emitted_light_eV": {"HSE06": 4.15, "DD-r²SCAN": 4.48, "HISS": 4.54, "r²SCAN": 3.44}, "its_width_at_0_K_eV": {"HSE06": 0.86, "DD-r²SCAN": 0.91, "HISS": 0.92, "r²SCAN": 0.84}, "absorbed_light_that_frees_the_carrier_eV": {"DD-r²SCAN": 6.66}, "doubts_on_the_cross_section": "In HSE06 the capture releases over three times its relaxation energy, where one vibration gives far too little, and other routes usually take over. An attractive centre often captures much faster through its hydrogen-like states.", "direct_multiphonon_cross_section_at_300_K_cm²": {"HSE06": "under 1e-24", "DD-r²SCAN": "under 1e-24", "HISS": "under 1e-24", "r²SCAN": "under 1e-24"}, "in_HSE06": {"coupling_eV_per_u½Å": 0.065, "coupling_taken_at": "C_Si–Mg_Si(-2)", "Sommerfeld_factor_at_300_K": 62.0}}, "agreement_between_methods": {"the_level_lies": {"in the gap's upper half": "HSE06, DD-r²SCAN, HISS and r²SCAN"}, "the_lower_barrier_on_the_curves_is": {"the electron's": "HSE06, DD-r²SCAN, HISS and r²SCAN"}, "the_electron's_capture_is": {"not inverted": "HSE06, HISS and r²SCAN", "inverted": "DD-r²SCAN"}, "the_hole's_capture_is": {"inverted": "HSE06, DD-r²SCAN, HISS and r²SCAN"}, "range_of_λ_among_the_hybrids_as_percent_of_its_mean": 12}, "atoms_in_HSE06": {"orbital_that_takes_the_carrier": "By Löwdin's projections at x = 0.5 and one k-point, which can make like atoms differ, it has 48% on C1 (mostly p), 12% on N1 (mostly p) and 6% on N2 (mostly p), and 2% on the half of the atoms that is furthest from the defect.", "bonds_and_near_distances_that_change_most_Å_from_-2_to_-3": ["N1–C1 1.313 → 1.378", "N3–C1 1.417 → 1.476", "Si2–N2 1.843 → 1.785", "N2–C1 1.404 → 1.458", "N1–Si1 1.726 → 1.672", "N1–Mg1 2.033 → 1.980"], "columns": "atom | place at x = 0, in Å from the defect's middle | move to x = 1, in Å | moments at x = 0 and 1, in μB | Bader charges likewise", "nearest_atoms": ["C1 | -0.36 0.16 1.42 | -0.20 0.10 0.00 | 0.00 0.48 | 1.53 1.08", "Mg1 | 0.36 -0.16 -1.42 | 0.01 -0.01 0.04 | 0.00 0.02 | 1.71 1.70", "N1 | -0.07 0.81 0.31 | 0.03 0.02 -0.04 | 0.00 0.11 | -1.82 -1.88", "N2 | -1.13 -1.01 1.38 | 0.00 -0.06 -0.01 | 0.00 0.07 | -1.87 -1.95", "N3 | -0.02 0.72 2.68 | -0.01 0.03 0.04 | 0.00 0.07 | -1.89 -1.96", "N4 | 1.85 -1.38 -1.61 | 0.01 -0.01 -0.02 | 0.00 0.00 | -2.38 -2.38", "N5 | -1.23 -1.28 -1.58 | 0.00 -0.01 0.01 | 0.00 0.00 | -2.38 -2.38", "N6 | 0.31 0.83 -3.15 | 0.00 0.00 0.01 | 0.00 0.00 | -2.38 -2.38", "Si1 | 0.03 2.50 -0.02 | -0.01 -0.02 -0.01 | 0.00 0.04 | 3.18 3.17", "Si2 | -1.92 -1.68 -0.14 | 0.01 0.00 0.03 | 0.00 0.02 | 3.17 3.18"]}, "curves_in_HSE06": {"columns": "x | Q in u½Å | the cell's energy in eV above its own minimum, of C_Si–Mg_Si(-2) | of C_Si–Mg_Si(-3). Brackets mark a point that the curve leaves out, as one charge's electrons are changing their state there or before it, and a dash one that wasn't obtained.", "points": ["-1.78 | -1.87 | 2.576 | 3.722", "-1.27 | -1.33 | 1.380 | 2.444", "-0.81 | -0.85 | 0.585 | 1.549", "-0.38 | -0.40 | 0.133 | 0.922", "0.00 | 0.00 | 0.000 | 0.515", "0.25 | 0.26 | 0.061 | 0.308", "0.50 | 0.53 | 0.247 | 0.147", "0.75 | 0.79 | 0.561 | 0.040", "1.00 | 1.05 | 1.002 | 0.000", "1.48 | 1.55 | 2.186 | 0.176", "1.87 | 1.96 | 3.452 | 0.619", "2.28 | 2.40 | 4.997 | 1.402", "2.72 | 2.86 | (6.765) | 2.586"]}, "host_crystal": {"primitive_cell_Å": ["0.0000 0.0000 -2.9061", "3.8027 -6.5865 0.0000", "-7.6055 0.0000 0.0000"], "supercell_matrix": [[0, 2, 1], [0, 1, -1], [-4, -1, 0]], "nearest_image_Å": 13.2, "means_over_directions_in_r²SCAN": {"optical_permittivity": 4.02, "static_permittivity": 7.75, "mean_longitudinal_optical_phonon_meV": 130}, "masses_of_one_band_and_valley_in_HSE06": {"electron": {"density_of_states": 0.71, "harmonic_mean": 0.47}, "hole": {"density_of_states": 1.0, "harmonic_mean": 0.96}}}, "notes_on_the_results": {"notes_with_values_in_HSE06_unless_they_name_another_method": ["This C_Si–Mg_Si(-3) lies 0.37 eV above the lowest that was found at that charge, and so is metastable. The level between the two charges' lowest states is at 4.99 eV from the valence band's edge.", "C_Si–Mg_Si(-3) is never the lowest charge (a negative U), by at least 0.02 eV: -2 and -4 are equal at 4.97 eV from the valence band's edge.", "In the search for starts this pair at -3 lay above its separated parts at every Fermi level, so there it isn't bound, and would last only while they can't move."]}, "run_times": ["HSE06 relaxation and search for lower electronic states in our DFT code, 4 runs (168 atoms): 19 to 23 s each on one H100.", "HSE06 in our DFT code: both charges' relaxations, the points of both curves, and the searches for lower electronic states (168 atoms): 128 s on one H100.", "HSE06 relaxation of the perfect supercell, and band edges in the primitive cell, in our DFT code (168 atoms): 27 s on one H200.", "HSE06 electron–phonon couplings with the band edges in our DFT code (168 atoms): 111 s on one H100.", "DD-r²SCAN in our DFT code: both charges' relaxations, the points of both curves, and the searches for lower electronic states (168 atoms): 225 s on one H100.", "DD-r²SCAN relaxation of the perfect supercell, and band edges in the primitive cell, in our DFT code (168 atoms): 17 s on one H200.", "HISS in our DFT code: both charges' relaxations, the points of both curves, and the searches for lower electronic states (168 atoms): 200 s on one H100.", "HISS relaxation of the perfect supercell, and band edges in the primitive cell, in our DFT code (168 atoms): 37 s on one H200.", "r²SCAN in our DFT code: both charges' relaxations, the points of both curves, and the searches for lower electronic states (168 atoms): 547 s on 32 vCPUs (AMD EPYC 9755).", "r²SCAN relaxation of the perfect supercell, and band edges in the primitive cell, in our DFT code (168 atoms): 12 s on 32 vCPUs (AMD EPYC)."]}